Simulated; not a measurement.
{"formula": "InNbO4", "space_group": "C2/m", "property": "orbital make-up of the electronic states", "method": {"name": "r²SCAN, with Löwdin's projections of the states", "program": "our DFT code", "known_error": "In our tests on 61 crystals, our DFT code and VASP agreed within 0.05 eV on a centre and 1 point on a share nine times in ten, but another choice of orbitals often changes a share by 10 to 60% of itself, and typically moves a centre by 0.1 eV, or by 0.3 for an early metal's d and 0.7 for a metal's p."}, "notes": ["Our DFT code projects the states on free atoms' orbitals, made orthogonal by Löwdin's method, and our own script averages over energy, so counts and shares are approximate.", "A shell's centre is the mean energy of the middle 80% of its filled states, over all its element's atoms, and its marks are the means around their 10% and 90% points. Its count includes its share of the bonds, so a formally empty shell has one too.", "What a shell has below the lowest energy that is counted, as in the 2s bands of N, O and F, is left out, so its count can be short.", "Energies are from the valence-band top, and states are counted down to −12 eV, or −17 for In 5s. A shell may have gaps between its marks, so its centre is a mean and needn't be a level. Weight in a distant band can pull a mark far out, and the centre too.", "The shares of the highest filled and the lowest empty state are means over any states that are degenerate with them. Those within 0.3 eV can differ, since a flatter band nearby can outweigh that state.", "The rest of the states lies in shells that aren't named, such as most elements' outer s, or in no orbital, as between the atoms. Most metals' empty p shells aren't projected on, so their neighbours' counts and shares take in part of that weight.", "These states are calculated without spin–orbit coupling, which would split In 5p.", "The remaining notes are on the crystal's structure and ground state.", "In a wide-gap oxide of Ti, V, Nb, Ta, Mo or W, the gap in r²SCAN is typically 0 to 15% below the measured edge of absorption, by our tests."], "caution": "The crystal's structure or ground state is in some doubt; see the notes after the results.", "values": {"filled_shells": {"In 5s": {"electrons_per_atom": 0.5, "centre_eV": -4.86, "lower_mark_eV": -5.7, "upper_mark_eV": -2.4}, "In 5p": {"electrons_per_atom": 0.7, "centre_eV": -3.17, "lower_mark_eV": -4.6, "upper_mark_eV": -1.3}, "Nb 4d": {"electrons_per_atom": 2.5, "centre_eV": -3.28, "lower_mark_eV": -4.8, "upper_mark_eV": -1.7}, "O 2p": {"electrons_per_atom": 4.9, "centre_eV": -2.07, "lower_mark_eV": -4.4, "upper_mark_eV": -0.5}}, "shares_within_0.3_eV_of_the_valence_band_top_percent": {"O 2p": 97, "the rest": 2}, "shares_within_0.3_eV_of_the_conduction_band_bottom_percent": {"Nb 4d": 73, "O 2p": 15, "In 5s": 5, "In 5p": 1, "the rest": 5}, "shares_of_the_highest_filled_state_percent": {"O 2p": 98, "the rest": 2}, "shares_of_the_lowest_empty_state_percent": {"Nb 4d": 81, "O 2p": 17, "In 5p": 1, "the rest": 1}}, "structure": {"cell": {"a": 13.252, "b": 3.89, "c": 6.967, "beta": 107.35}, "sites": [["In", "4i", 0.1942, 0, 0.2986], ["Nb", "4i", 0.0985, 0, 0.7177], ["O", "4i", 0.0502, 0, 0.3695], ["O", "4i", 0.1312, 0, 0.9877], ["O", "4i", 0.2468, 0, 0.6472], ["O", "4i", 0.3731, 0, 0.3051]], "relaxed_in": "r²SCAN", "starting_structure": "a calculated one from the Open Quantum Materials Database"}, "ground_state": {"method": "r²SCAN", "program": "our DFT code", "energy_above_hull_meV_per_atom": 45, "magnetic_order": "none"}, "notes_on_the_results": {"notes": ["The remaining notes are on the crystal's structure and ground state.", "The crystal lies 45 meV per atom above another structure of this formula, a measured one (COD 1524100) in space group P2/c."]}, "run_times": {"this_property": ["Our DFT code, r²SCAN single point with density of states (12 atoms, 196 k-points, 2,025-point k-mesh for the density of states): 31 s on 16 vCPUs (AMD EPYC)."]}}